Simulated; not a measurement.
{"formula": "Fe2Rh5Ir2", "space_group": "P-1", "property": "orbital make-up of the electronic states", "method": {"name": "r²SCAN, with Löwdin's projections of the states", "program": "our DFT code", "known_error": "In our tests on 61 crystals, our DFT code and VASP agreed within 0.05 eV on a centre and 1 point on a share nine times in ten, but another choice of orbitals often changes a share by 10 to 60% of itself, and typically moves a centre by 0.1 eV, or by 0.3 for an early metal's d and 0.7 for a metal's p."}, "notes": ["Our DFT code projects the states on free atoms' orbitals, made orthogonal by Löwdin's method, and our own script averages over energy, so counts and shares are approximate.", "A shell's centre is the mean energy of the middle 80% of its filled states, over all its element's atoms, and its marks are the means around their 10% and 90% points. Its count includes its share of the bonds, so a formally empty shell has one too.", "Energies are from the Fermi level, and states are counted down to −12 eV. A shell may have gaps between its marks, so its centre is a mean and needn't be a level. Weight in a distant band can pull a mark far out, and the centre too.", "Densities of states are of both spins, and are converged to about 5%, except beside narrow peaks and in dips. Those at the Fermi level are averaged over about 0.1 eV, so beside a steep edge they take in its tail.", "The rest of the states lies in shells that aren't named, such as most elements' outer s, or in no orbital, as between the atoms. Most metals' empty p shells aren't projected on, so their neighbours' counts and shares take in part of that weight.", "These states are calculated without spin–orbit coupling, which would split Ir 5d.", "The remaining notes are on the crystal's structure and ground state.", "r²SCAN puts the magnetic metals Cr, Fe and Co too low in energy beside many of their compounds, so one that has been made can seem unstable, most of all where that element is among its competing phases.", "r²SCAN can give a metal moments that are too large, or that the real one lacks, and can choose the wrong order."], "structure": {"cell": {"a": 4.627, "b": 4.63, "c": 6.013, "alpha": 74.96, "beta": 82.37, "gamma": 80.77}, "sites": [["Fe", "2i", 0.3289, 0.6689, 0.3306], ["Rh", "1a", 0, 0, 0], ["Rh", "2i", 0.1156, 0.5538, 0.7704], ["Rh", "2i", 0.4448, 0.2225, 0.1141], ["Ir", "2i", 0.2268, 0.1119, 0.5558]], "relaxed_in": "r²SCAN", "starting_structure": "a calculated one from the Alexandria database"}, "values": {"filled_shells": {"Fe 3d": {"electrons_per_atom": 6.5, "centre_eV": -3.52, "lower_mark_eV": -5.6, "upper_mark_eV": -1.0}, "Rh 4d": {"electrons_per_atom": 8.2, "centre_eV": -3.07, "lower_mark_eV": -5.6, "upper_mark_eV": -0.7}, "Ir 5d": {"electrons_per_atom": 7.9, "centre_eV": -3.64, "lower_mark_eV": -6.0, "upper_mark_eV": -0.8}}, "states_at_the_fermi_level_per_eV_per_atom": 1.05, "mean_states_per_eV_per_atom_in_ranges_from_the_fermi_level": {"−1.5 to 0 eV": 1.14, "−0.3 to 0 eV": 1.09, "0 to 0.3 eV": 1.07, "0 to 1.5 eV": 1.09}, "shares_at_the_fermi_level_percent": {"Rh 4d": 56, "Ir 5d": 22, "Fe 3d": 14, "the rest": 7}, "states_at_the_fermi_level_per_eV_per_atom_of_its_element": {"Fe 3d": 0.66, "Rh 4d": 1.06, "Ir 5d": 1.06}}, "ground_state": {"method": "r²SCAN", "program": "our DFT code", "energy_above_hull_meV_per_atom": 65, "magnetic_order": "antiferromagnetic"}, "notes_on_the_results": {"notes": ["Within 1.5 eV of the Fermi level the density of states, per eV and atom and averaged over about 0.1 eV, is highest (1.29) at +1.45 eV. Within 1.5 eV of the Fermi level it is lowest (1.00) at +1.15 eV."]}, "run_times": {"this_property": ["Our DFT code, r²SCAN single point with density of states (18 atoms, 192 k-points, 1,440-point k-mesh for the density of states, spin-polarised): 4.9 min on 16 vCPUs (AMD EPYC)."]}}